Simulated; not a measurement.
{"formula": "La4As2O4S5", "space_group": "P1", "property": "spin–orbit splittings at the band edges", "method": {"name": "r²SCAN with spin–orbit coupling", "program": "dft", "known_error": "In our tests on 11 semiconductors with no atom heavier than tellurium, r²SCAN's split-off energies were typically 5% under the measured ones (in Carrier and Wei, arXiv:cond-mat/0403409), while its gaps are usually too narrow, and its spin splittings have had only one test against measurement (Sakano et al., arXiv:1205.3005)."}, "notes": ["The bands, and so the gap, were made self-consistent with spin–orbit coupling, with no atom moved.", "Coordinates of k are in the reciprocal axes of the conventional cell.", "The remaining notes are on the crystal's structure and ground state.", "The gap in r²SCAN is typically 20 to 30% too narrow, by our tests."], "caution": "The crystal's structure or ground state is in some doubt; see the notes after the results.", "structure": {"cell": {"a": 4.19, "b": 8.306, "c": 9.572, "alpha": 100.17, "beta": 104.66, "gamma": 92.24}, "sites": [["La", "1a", 0, 0, 0], ["La", "1a", 0.0089, 0.4961, 0.9889], ["La", "1a", 0.3453, 0.1878, 0.7309], ["La", "1a", 0.3503, 0.6951, 0.7333], ["As", "1a", 0.6344, 0.9479, 0.3474], ["As", "1a", 0.9014, 0.3907, 0.369], ["O", "1a", 0.4285, 0.4695, 0.8575], ["O", "1a", 0.4327, 0.9724, 0.8719], ["O", "1a", 0.926, 0.2172, 0.8624], ["O", "1a", 0.9342, 0.7253, 0.8667], ["S", "1a", 0.086, 0.1383, 0.3808], ["S", "1a", 0.5248, 0.2996, 0.1539], ["S", "1a", 0.7236, 0.7532, 0.1745], ["S", "1a", 0.7192, 0.423, 0.5729], ["S", "1a", 0.781, 0.8895, 0.5735]], "relaxed_in": "r²SCAN", "starting_structure": "a calculated one from the Materials Project"}, "values": {"r²SCAN_gap_without_the_coupling_eV": 2.04, "r²SCAN_gap_with_the_coupling_eV": 2.03, "valence_top_at": "near k = (−0.49, 0.33, 0.6)", "conduction_bottom_at": "near k = (0, 0.33, 0)", "valence_spin_splitting_meV": 10, "conduction_spin_splitting_meV": 22, "conduction_spin_splitting_coefficient_α_eV_Å": 0.1}, "ground_state": {"method": "r²SCAN", "program": "dft", "energy_above_hull_meV_per_atom": 47, "magnetic_order": "none"}, "notes_on_the_results": {"notes": ["Without the coupling, neither edge is a threefold level that lies clear of the other bands, so no split-off energy is given.", "Spins at the valence edge: the band's two branches lie 10 meV apart. The edge lies 0.136 Å⁻¹ from the zone-boundary point k = (−0.5, 0.5, 0.5), where time reversal makes them meet, and 8.7 meV higher than the band there. The mean of the two branches is higher at the edge too, and without the coupling the edge already lies 0.13 Å⁻¹ from that point. So it has been moved by something besides the splitting, and no linear coefficient describes it. Close to that point the band's branches part by 2αk, with α of 0.06 eV Å roughly along [1 −3 0], under 0.05 roughly along [1 0 0], and next to nothing at right angles to both, which doesn't count as the edge's.", "Spins at the conduction edge: the band's two branches lie 22 meV apart. The edge lies 0.129 Å⁻¹ from the zone-boundary point k = (0, 0.5, 0), where time reversal makes them meet, and 6.2 meV lower than the band there. Near that point they part by 2αk, with a linear coefficient α of 0.10 eV Å roughly along [1 3 0], under 0.05 roughly along [3 0 −1], and next to nothing at right angles to both. The spins mix Rashba's pattern with Dresselhaus's. Their component along any one axis makes up at most 80% of their squared length, with each direction of k weighted by its splitting squared. Rashba's pattern makes up 65% of the spins' squared length, with the same weights.", "The remaining notes are on the crystal's structure and ground state.", "The crystal's relaxation moved far from the starting structure."]}, "run_times": {"this_property": ["r²SCAN+SOC single point with band energies (15 atoms, 30 k-points, with a search for the band edges over many further k-points): 1.9 min on 16 vCPUs (AMD EPYC)."]}}